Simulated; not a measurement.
{"formula": "La4YSe7", "space_group": "Cm", "property": "orbital make-up of the electronic states", "method": {"name": "r²SCAN+rVV10, with Löwdin's projections of the states", "program": "our DFT code", "known_error": "In our tests on 61 crystals, our DFT code and VASP agreed within 0.05 eV on a centre and 1 point on a share nine times in ten, but another choice of orbitals often changes a share by 10 to 60% of itself, and typically moves a centre by 0.1 eV, or by 0.3 for an early metal's d and 0.7 for a metal's p."}, "notes": ["Our DFT code projects the states on free atoms' orbitals, made orthogonal by Löwdin's method, and our own script averages over energy, so counts and shares are approximate.", "A shell's centre is the mean energy of the middle 80% of its filled states, over all its element's atoms, and its marks are the means around their 10% and 90% points. Its count includes its share of the bonds, so a formally empty shell has one too.", "Energies are from the Fermi level, and states are counted down to −12 eV, or −17 for La 5d, Y 4d and Se 4p. A shell may have gaps between its marks, so its centre is a mean and needn't be a level. Weight in a distant band can pull a mark far out, and the centre too.", "Densities of states are of both spins, and are converged to about 5%, except beside narrow peaks and in dips. Those at the Fermi level are averaged over about 0.1 eV, so beside a steep edge they take in its tail.", "The rest of the states lies in shells that aren't named, such as most elements' outer s, or in no orbital, as between the atoms. Most metals' empty p shells aren't projected on, so their neighbours' counts and shares take in part of that weight.", "The d shells of La and Y are wide enough to take in part of the neighbours' states, so their weight in the filled states and at the Fermi level can be too high.", "The f shell of La is empty in the free atom, so its count is mixed in from other states, and its weight in the filled states and at the Fermi level depends much on the projection.", "These states are calculated without spin–orbit coupling, which would split Se 4p."], "values": {"filled_shells": {"La 5d": {"electrons_per_atom": 1.8, "centre_eV": null, "lower_mark_eV": null, "upper_mark_eV": -1.7}, "La 4f": {"electrons_per_atom": 0.2, "centre_eV": -3.07, "lower_mark_eV": -4.3, "upper_mark_eV": -1.4}, "Y 4d": {"electrons_per_atom": 1.8, "centre_eV": null, "lower_mark_eV": null, "upper_mark_eV": -1.6}, "Se 4p": {"electrons_per_atom": 4.6, "centre_eV": -3.77, "lower_mark_eV": -5.0, "upper_mark_eV": -2.7}}, "states_at_the_fermi_level_per_eV_per_atom": 0.15, "mean_states_per_eV_per_atom_in_ranges_from_the_fermi_level": {"−1.5 to 0 eV": 0.056, "−0.3 to 0 eV": 0.15, "0 to 0.3 eV": 0.16, "0 to 1.5 eV": 1.84}, "shares_at_the_fermi_level_percent": {"La 5d": 62, "Y 4d": 15, "La 4f": 12, "Se 4p": 7, "the rest": 4}, "states_at_the_fermi_level_per_eV_per_atom_of_its_element": {"La 5d": 0.28, "La 4f": 0.053, "Y 4d": 0.27, "Se 4p": 0.018}}, "structure": {"cell": {"a": 13.944, "b": 4.15, "c": 12.462, "beta": 105.49}, "sites": [["La", "2a", 0, 0, 0], ["La", "2a", 0.1128, 0, 0.4311], ["La", "2a", 0.3036, 0, 0.1973], ["La", "2a", 0.6983, 0, 0.8089], ["Y", "2a", 0.8866, 0, 0.5796], ["Se", "2a", 0.0379, 0, 0.7795], ["Se", "2a", 0.2708, 0, 0.6519], ["Se", "2a", 0.3385, 0, 0.9519], ["Se", "2a", 0.4928, 0, 0.506], ["Se", "2a", 0.6611, 0, 0.0544], ["Se", "2a", 0.743, 0, 0.3613], ["Se", "2a", 0.9613, 0, 0.2191]], "relaxed_in": "r²SCAN+rVV10", "starting_structure": "a calculated one from the Alexandria database"}, "ground_state": {"method": "r²SCAN+rVV10", "program": "our DFT code", "energy_above_hull_meV_per_atom": 24, "magnetic_order": "none"}, "notes_on_the_results": {"notes": ["Part of La 5d lies far down, among the s bands, which pull its lower mark down to −11.4 eV, and can pull its centre too, which comes out at −4.43 eV, so neither is given as a value.", "Part of Y 4d lies far down, among the s bands, which pull its lower mark down to −11.5 eV, and can pull its centre too, which comes out at −4.53 eV, so neither is given as a value.", "Within 1.5 eV of the Fermi level the density of states, per eV and atom and averaged over about 0.1 eV, is highest (6.80) at +1.40 eV. Unaveraged, it is under 0.002, as in a gap or a very light band, from about −1.98 to −0.88 eV.", "The remaining notes are on the crystal's structure and ground state.", "The ground state's Fermi level lies about 0.9 eV above a gap of about 1.1 eV, with 1 electron between them for every 12 atoms."]}, "run_times": {"this_property": ["Our DFT code, r²SCAN+rVV10 single point with density of states (12 atoms, 243 k-points, 1,734-point k-mesh for the density of states): 3.6 min on 16 vCPUs (AMD EPYC)."]}}